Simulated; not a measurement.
{"formula": "Ag2V3SbS6", "space_group": "Amm2", "property": "magnetic ground state among collinear orders", "method": {"name": "r²SCAN", "program": "dft", "known_error": "On metals of V to Ni other than oxides and halides in our tests, it told rightly whether a magnet has a net moment or is an antiferromagnet in 82 of 96, made strong magnets' net moments 14% too large on average, and gave moments to 13 of 22 that have no magnetic order. Its competing phases and elements may have used any of our builds. Put on one zero, their energies agreed within 0.13 meV per atom in nine of ten, but about one magnetic run in fifty ended in another state."}, "notes": ["The moments are spins alone, and a site's is that within a sphere whose radius is about 0.4 of its atom's shortest bond.", "A label such as V1 counts that element's sites, in the structure's order.", "The values with spin–orbit coupling rest on a further run, with no atom moved and the spins started along c. All the others leave it out.", "Plain r²SCAN's moments in the antiferromagnetic metals that we tested were about right where the measured ones are large, but 1 to 2 μB too high where those are about 2 μB or less. Plain r²SCAN also gives moments, small or large, to many metals that have no magnetic order.", "Without a U, r²SCAN can turn an insulating sulfide or selenide with moments into a metal, as r²SCAN did GaV₄S₈ in our tests, though most such metals had no gap in HSE06 either."], "caution": "Some of these results are doubtful; see the notes after them.", "structure": {"cell": {"a": 8.123, "b": 9.507, "c": 5.522}, "sites": [["Ag", "4d", 0, 0.1731, 0], ["V", "2b", 0.5, 0, 0.1184], ["V", "4e", 0.5, 0.1697, 0.6291], ["Sb", "2a", 0, 0, 0.4547], ["S", "4c", 0.3274, 0, 0.4576], ["S", "8f", 0.3189, 0.1669, 0.9601]], "relaxed_in": "r²SCAN", "starting_structure": "a calculated one, made by putting other elements into a structure from the Materials Project or the Crystallography Open Database and relaxing it with the learned potential PET-OMat"}, "values": {"magnetic_order": "antiferromagnetic", "kind_of_order_is_decided_in_this_method": false, "net_moment_μB_per_formula_unit": 0.0, "site_moments_μB": {"V1": [0.53, -0.53], "V2": [0.47, -0.47]}, "with_spin_orbit": {"sizes_of_spin_moments_μB": {"V": {"from": 0.45, "to": 0.55}}}, "without_it_on_the_same_k_points": {"sizes_of_spin_moments_μB": {"V": {"from": 0.45, "to": 0.56}}}, "list_of_orders": [{"order": "the ground state's order (spins opposed in 2/3 of the V–V pairs at 3.14 Å and none at 8.11 Å)", "energy_meV_per_magnetic_atom": -1.9}, {"order": "spins opposed in 1/3 of the V–V pairs at 3.14 Å and none at 8.11 Å (0.3 μB on V)", "energy_meV_per_magnetic_atom": -0.9}, {"order": "no moments", "energy_meV_per_magnetic_atom": 0}, {"order": "spins opposed in none of the V–V pairs at 3.14 Å and all at 8.11 Å (0.2 μB on V)", "energy_meV_per_magnetic_atom": 1.0}]}, "ground_state": {"method": "r²SCAN", "program": "dft", "energy_above_hull_meV_per_atom": 57}, "notes_on_the_results": {"notes": ["By their coarse meshes of k-points, the list's energies can be several meV off.", "The crystal's relaxation began in space group P-62m with 12 atoms in the primitive cell, and didn't keep that symmetry.", "The magnetic order is undecided, since the lowest states are too close to rank with confidence. The values are for one of them. Spins are opposed in half of the V1–V2 pairs at 3.14 Å and in all of the V2–V2 pairs at 3.15 Å. The spins form alternating (001) layers, 2.8 Å apart. In the usual hexagonal axes of the undistorted crystal, they are (110) layers. DFT often gives a metal weak moments that the real one lacks, so this one's may not be real.", "This is the lowest state found from eight collinear starts. The list's distances and energies, per V, are from rougher runs with fewer k-points, on the structure relaxed from parallel spins. With the two compared states relaxed and with the full k-points, this state lies 3.9 meV per V below the state without moments."]}}